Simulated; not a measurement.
{"material": "Al(111) on WSi₂(001) (molybdenum disilicide structure)", "family": "metal films on silicides and a germanide", "design": {"metal": "Al(111)", "substrate": "WSi2(001)"}, "interface": "Al(111) on WSi₂(001) (molybdenum disilicide structure)", "metal_structure": "fcc", "model": "A clean film on a clean face, at 0 K. It is strained to a common cell with at least six of its atoms to a layer, and never to a smaller one or a multiple of that, even where the two lattices match, so it usually meets the face at many different sites. The work of adhesion is the work to part them, or twice the metal's surface energy if that is less. The contact angle follows from it by the Young–Dupré equation.", "method": "r²SCAN+rVV10 with PAW at 450 eV, in the DFT code. The learned potential PET-MAD searched for the face's reconstruction and the film's placing, and DFT relaxed the lowest that it found, with the ceramic's lower half held and the film's outer layers rigid. There is no dipole correction. Each material's crystal and surface energy, and an insulator's band edges, were calculated once beforehand, and aren't among this design's timed runs.", "check_against_measurements": {"summary": "No measurement of wetting was found for these crystals, so the values are unchecked. On insulating oxides and halides, the same method's changes were 0.73 J/m² off, against 0.84 for predicting none.", "properties": {}}, "work_of_adhesion_J_per_m2": 2.06, "work_to_part_J_per_m2": 2.49, "work_to_part_before_sides_relax_J_per_m2": 2.62, "work_to_part_by_PET_MAD_J_per_m2": 1.77, "given_back_as_sides_relax_J_per_m2": {"film": 0.12, "ceramic": 0.02}, "contact_angle_degrees": 0, "metal_surface_energy_J_per_m2": 1.03, "ceramic_surface_energy_mean_of_both_faces_J_per_m2": 2.97, "first_layer_above_highest_ceramic_atom_angstrom": 2.12, "first_layer_to_nearest_ceramic_atom": {"Al–Si": {"least_angstrom": 2.45, "mean_angstrom": 2.54, "film_atoms": 12, "film_atoms_near_the_least": 12, "near_means_within_angstrom": 0.35}, "Al–W": {"least_angstrom": 3.0, "mean_angstrom": 3.64, "film_atoms": 12, "film_atoms_near_the_least": 3, "near_means_within_angstrom": 0.35}}, "in_the_top_angstrom_of_a_cell_of_the_bare_face": "1 Si", "area_angstrom2": 82.2, "film_principal_strains": [0.0445, -0.0484], "angle_as_laid_between_film_shortest_in_plane_bond_and_face_shortest_repeat_degrees": 5.7, "k_mesh": [4, 2, 1], "crystals": ["WSi₂ is indexed in I4/mmm, with a = 3.205 Å, c = 7.796 Å, as DFT relaxed it. It started from the Crystallography Open Database's entry 1532195, which PET-MAD relaxed first."], "structure_relaxed_by_PET_MAD": {"cell_angstrom": [[3.205, 6.411, 0.0], [-9.616, 6.411, 0.0], [0.0, 0.0, 30.54]], "elements": ["Si", "Si", "Si", "Si", "Si", "Si", "Si", "Si", "W", "W", "W", "W", "W", "W", "W", "W", "Si", "Si", "Si", "Si", "Si", "Si", "Si", "Si", "Si", "Si", "Si", "Si", "Si", "Si", "Si", "Si", "W", "W", "W", "W", "W", "W", "W", "W", "Si", "Si", "Si", "Si", "Si", "Si", "Si", "Si", "Si", "Si", "Si", "Si", "Si", "Si", "Si", "Si", "W", "W", "W", "W", "W", "W", "W", "W", "Si", "Si", "Si", "Si", "Si", "Si", "Si", "Si", "Al", "Al", "Al", "Al", "Al", "Al", "Al", "Al", "Al", "Al", "Al", "Al", "Al", "Al", "Al", "Al", "Al", "Al", "Al", "Al", "Al", "Al", "Al", "Al", "Al", "Al", "Al", "Al", "Al", "Al", "Al", "Al", "Al", "Al", "Al", "Al", "Al", "Al", "Al", "Al", "Al", "Al", "Al", "Al", "Al", "Al", "Al", "Al"], "positions_angstrom": [[-4.808, 8.013, 5.5], [-4.808, 11.219, 5.5], [-1.603, 4.808, 5.5], [-1.603, 8.013, 5.5], [-4.808, 4.808, 5.5], [-8.014, 8.013, 5.5], [1.602, 4.808, 5.5], [-1.603, 1.603, 5.5], [-6.411, 6.411, 6.761], [-6.411, 9.616, 6.761], [-3.206, 3.206, 6.761], [-3.206, 6.411, 6.761], [-3.206, 9.616, 6.761], [-0.0, 0.0, 6.761], [-0.0, 3.206, 6.761], [-0.0, 6.411, 6.761], [-4.808, 8.014, 8.028], [-4.808, 11.219, 8.028], [-1.603, 4.808, 8.028], [-1.603, 8.014, 8.028], [-4.808, 4.808, 8.028], [-8.014, 8.014, 8.028], [1.603, 4.808, 8.028], [-1.603, 1.603, 8.028], [-6.411, 6.411, 9.328], [-6.411, 9.616, 9.328], [-3.205, 3.206, 9.328], [-3.205, 6.411, 9.328], [-3.205, 9.616, 9.328], [-0.0, 0.0, 9.328], [0.0, 3.206, 9.328], [0.0, 6.411, 9.328], [-4.808, 8.014, 10.631], [-4.808, 11.219, 10.631], [-1.603, 4.808, 10.631], [-1.603, 8.014, 10.631], [-4.808, 4.808, 10.631], [-8.014, 8.014, 10.631], [1.603, 4.808, 10.631], [-1.603, 1.603, 10.631], [-6.41, 6.405, 11.932], [-6.41, 9.614, 11.928], [-3.204, 3.21, 11.929], [-3.204, 6.412, 11.926], [-3.204, 9.614, 11.927], [0.002, -0.0, 11.929], [0.003, 3.205, 11.926], [0.003, 6.412, 11.923], [-4.806, 8.009, 13.25], [-4.807, 11.209, 13.252], [-1.6, 4.813, 13.242], [-1.602, 8.014, 13.247], [-4.806, 4.806, 13.26], [-8.012, 8.006, 13.245], [1.606, 4.807, 13.237], [-1.598, 1.606, 13.238], [-6.418, 6.392, 14.517], [-6.422, 9.613, 14.496], [-3.198, 3.219, 14.504], [-3.204, 6.417, 14.553], [-3.202, 9.602, 14.558], [3.201, 6.409, 14.497], [0.003, 3.206, 14.485], [0.007, 6.415, 14.48], [-4.838, 8.018, 15.808], [-4.794, 11.22, 15.83], [-1.596, 4.8, 15.81], [-1.557, 8.004, 15.809], [-4.798, 4.802, 15.841], [-8.025, 8.024, 15.82], [1.585, 4.813, 15.812], [-1.602, 1.585, 15.809], [-3.186, 9.375, 17.511], [-0.09, 12.977, 17.491], [-0.497, 10.356, 18.086], [-5.565, 10.881, 18.215], [-2.569, 14.626, 18.174], [-2.898, 11.998, 18.026], [-7.979, 12.49, 18.098], [-5.001, 16.207, 18.044], [-5.304, 13.554, 18.178], [-10.428, 14.102, 18.218], [-7.463, 17.829, 18.256], [-7.72, 15.16, 18.21], [-2.19, 10.488, 20.312], [-2.493, 7.837, 20.345], [0.468, 11.596, 20.421], [-4.556, 12.106, 20.443], [-4.806, 9.425, 20.429], [-1.877, 13.156, 20.384], [-6.993, 13.725, 20.443], [-7.275, 11.055, 20.414], [-4.321, 14.795, 20.437], [-9.401, 15.335, 20.453], [-9.646, 12.66, 20.468], [-6.699, 16.396, 20.461], [-1.142, 11.761, 22.737], [-1.409, 9.09, 22.737], [-1.676, 6.418, 22.737], [-3.546, 13.363, 22.737], [-3.813, 10.692, 22.737], [-4.08, 8.021, 22.737], [-5.95, 14.966, 22.737], [-6.217, 12.295, 22.737], [-6.484, 9.624, 22.737], [-8.354, 16.569, 22.737], [-8.621, 13.898, 22.737], [-8.888, 11.226, 22.737], [-3.101, 9.268, 25.04], [-0.163, 13.007, 25.04], [-0.43, 10.336, 25.04], [-5.505, 10.87, 25.04], [-2.567, 14.61, 25.04], [-2.834, 11.939, 25.04], [-7.909, 12.473, 25.04], [-4.971, 16.213, 25.04], [-5.238, 13.541, 25.04], [-10.313, 14.076, 25.04], [-7.375, 17.815, 25.04], [-7.642, 15.144, 25.04]]}, "structure_relaxed_by_DFT": {"cell_angstrom": [[3.205, 6.411, 0.0], [-9.616, 6.411, 0.0], [0.0, 0.0, 30.54]], "elements": ["Si", "Si", "Si", "Si", "Si", "Si", "Si", "Si", "W", "W", "W", "W", "W", "W", "W", "W", "Si", "Si", "Si", "Si", "Si", "Si", "Si", "Si", "Si", "Si", "Si", "Si", "Si", "Si", "Si", "Si", "W", "W", "W", "W", "W", "W", "W", "W", "Si", "Si", "Si", "Si", "Si", "Si", "Si", "Si", "Si", "Si", "Si", "Si", "Si", "Si", "Si", "Si", "W", "W", "W", "W", "W", "W", "W", "W", "Si", "Si", "Si", "Si", "Si", "Si", "Si", "Si", "Al", "Al", "Al", "Al", "Al", "Al", "Al", "Al", "Al", "Al", "Al", "Al", "Al", "Al", "Al", "Al", "Al", "Al", "Al", "Al", "Al", "Al", "Al", "Al", "Al", "Al", "Al", "Al", "Al", "Al", "Al", "Al", "Al", "Al", "Al", "Al", "Al", "Al", "Al", "Al", "Al", "Al", "Al", "Al", "Al", "Al", "Al", "Al"], "positions_angstrom": [[-4.808, 8.013, 5.5], [-4.808, 11.219, 5.5], [-1.603, 4.808, 5.5], [-1.603, 8.013, 5.5], [-4.808, 4.808, 5.5], [-8.014, 8.013, 5.5], [1.602, 4.808, 5.5], [-1.603, 1.603, 5.5], [-6.411, 6.411, 6.761], [-6.411, 9.616, 6.761], [-3.206, 3.206, 6.761], [-3.206, 6.411, 6.761], [-3.206, 9.616, 6.761], [-0.0, 0.0, 6.761], [-0.0, 3.206, 6.761], [-0.0, 6.411, 6.761], [-4.808, 8.014, 8.028], [-4.808, 11.219, 8.028], [-1.603, 4.808, 8.028], [-1.603, 8.014, 8.028], [-4.808, 4.808, 8.028], [-8.014, 8.014, 8.028], [1.603, 4.808, 8.028], [-1.603, 1.603, 8.028], [-6.411, 6.411, 9.328], [-6.411, 9.616, 9.328], [-3.205, 3.206, 9.328], [-3.205, 6.411, 9.328], [-3.205, 9.616, 9.328], [0.0, 0.0, 9.328], [0.0, 3.206, 9.328], [0.0, 6.411, 9.328], [-4.808, 8.014, 10.631], [-4.808, 11.219, 10.631], [-1.603, 4.808, 10.631], [-1.603, 8.014, 10.631], [-4.808, 4.808, 10.631], [-8.014, 8.014, 10.631], [1.603, 4.808, 10.631], [-1.603, 1.603, 10.631], [-6.413, 6.406, 11.944], [-6.412, 9.615, 11.944], [-3.204, 3.208, 11.942], [-3.207, 6.411, 11.938], [-3.206, 9.614, 11.94], [0.002, 0.002, 11.942], [0.002, 3.206, 11.94], [0.003, 6.412, 11.939], [-4.811, 8.017, 13.245], [-4.807, 11.218, 13.247], [-1.602, 4.806, 13.239], [-1.6, 8.009, 13.242], [-4.807, 4.806, 13.248], [-8.011, 8.014, 13.244], [1.604, 4.81, 13.234], [-1.6, 1.605, 13.238], [-6.411, 6.392, 14.534], [-6.415, 9.612, 14.522], [-3.202, 3.216, 14.524], [-3.212, 6.418, 14.538], [-3.2, 9.599, 14.543], [3.208, 6.411, 14.511], [0.006, 3.213, 14.503], [0.005, 6.421, 14.495], [-4.778, 8.015, 15.804], [-4.754, 11.213, 15.815], [-1.632, 4.811, 15.798], [-1.61, 8.003, 15.804], [-4.795, 4.805, 15.82], [-8.025, 8.021, 15.811], [1.576, 4.82, 15.779], [-1.604, 1.584, 15.799], [-3.175, 9.361, 17.586], [-0.11, 12.968, 17.536], [-0.377, 10.254, 17.831], [-5.636, 10.896, 18.112], [-2.694, 14.682, 18.024], [-2.985, 12.064, 17.795], [-8.004, 12.513, 17.968], [-5.091, 16.205, 17.915], [-5.38, 13.548, 18.086], [-10.39, 14.045, 18.102], [-7.429, 17.819, 18.163], [-7.693, 15.169, 18.133], [-2.183, 10.481, 20.127], [-2.502, 7.833, 20.25], [0.44, 11.589, 20.277], [-4.55, 12.127, 20.353], [-4.803, 9.437, 20.305], [-1.882, 13.153, 20.219], [-6.996, 13.729, 20.372], [-7.276, 11.065, 20.347], [-4.313, 14.812, 20.358], [-9.412, 15.332, 20.35], [-9.65, 12.659, 20.387], [-6.698, 16.402, 20.394], [-1.145, 11.773, 22.654], [-1.412, 9.101, 22.654], [-1.679, 6.43, 22.654], [-3.549, 13.375, 22.654], [-3.816, 10.704, 22.654], [-4.083, 8.033, 22.654], [-5.953, 14.978, 22.654], [-6.22, 12.307, 22.654], [-6.487, 9.636, 22.654], [-8.357, 16.581, 22.654], [-8.624, 13.91, 22.654], [-8.892, 11.238, 22.654], [-3.104, 9.279, 24.957], [-0.166, 13.019, 24.957], [-0.433, 10.348, 24.957], [-5.508, 10.882, 24.957], [-2.57, 14.622, 24.957], [-2.837, 11.951, 24.957], [-7.912, 12.485, 24.957], [-4.974, 16.224, 24.957], [-5.241, 13.553, 24.957], [-10.316, 14.088, 24.957], [-7.378, 17.827, 24.957], [-7.645, 15.156, 24.957]]}, "work_of_adhesion_is_capped": "The calculated work to part is larger than the metal's own work of cohesion, so the work of adhesion is the latter. The work to part is the interface's, and a margin of under about 0.1 J/m² doesn't settle which would break first.", "run_times": ["search of a film's placings with PET-MAD (120 atoms): 83 s on 16 vCPUs (AMD EPYC).", "r²SCAN+rVV10 relaxation of a slab, 5 runs (48 to 120 atoms): 28 to 146 s each on 16 vCPUs (AMD EPYC)."]}